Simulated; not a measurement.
{"formula": "EuF2", "space_group": "Fm-3m", "property": "formation and cohesive energy", "units": {"formation energy": "eV per atom", "cohesive energy": "eV per atom"}, "notes": ["The measured volume is a single paper's, mostly at room temperature, and other papers' can differ from it by 1 or 2%.", "These energies are for 0 K, without zero-point motion, and without spin–orbit coupling unless their method names it.", "The starting structure is a measured one from the Crystallography Open Database, with 3 atoms in the primitive cell.", "Each ground state has the lowest of a few collinear magnetic orders, which needn't be the real crystal's.", "A method without structure_from relaxed the crystal itself. Its time sums all of its runs on this crystal, with any search of magnetic orders. A method with structure_from starts from that ground state, whose runs its time leaves out, and so does one with relaxed_again_from, which then relaxes the crystal by its own method. Runs on elements and free atoms, which many crystals share, are mostly left out too. Machines differ, so like runs' times can differ severalfold. K-points are counted before symmetry."], "notes_on_several_methods": [{"methods": ["LDA", "BLYP", "PBE", "PBEsol", "revPBE", "RPBE", "optB86b-vdW", "optB88-vdW", "PBE+D3", "rev-vdW-DF2", "revPBE+D3", "rVV10", "vdW-DF-cx", "vdW-DF2", "vdW-DF3-opt2", "LAK", "r²SCAN", "r²SCAN+D3", "r²SCAN+D4", "r²SCAN+rVV10"], "note": "The ground state's runs didn't search the filling of the open d or f shell, so a state of lower energy, perhaps with a gap, may have been missed."}], "calculated": {"the local density approximation": [{"method": "LDA", "program": "our DFT code", "notes": ["Its PAW files were made for PBE, and in tests two programs' LDA formation energies typically differed by 0.01 eV per atom, and by 0.02 in oxides."], "values": {"formation energy": -4.012}, "volume_above_measured_percent": -6.9, "magnetic_order": "ferromagnetic, undecided", "vCPU_hours": 1.1, "longest_run": "Our DFT code, LDA single point (12 atoms, 1,728 k-points, spin-polarised): 2.6 min on 16 vCPUs (Intel Xeon)"}], "GGAs": [{"method": "BLYP", "program": "our DFT code", "values": {"formation energy": -3.909}, "volume_above_measured_percent": 7.5, "magnetic_order": "ferromagnetic, undecided", "vCPU_hours": 0.13, "longest_run": "Our DFT code, BLYP single point (6 atoms, 2,048 k-points, spin-polarised): 19 s on 4 vCPUs (Intel Xeon)"}, {"method": "PBE", "program": "our DFT code", "values": {"formation energy": -3.756}, "volume_above_measured_percent": 4.3, "magnetic_order": "ferromagnetic, undecided", "vCPU_hours": 0.27, "longest_run": "Our DFT code, PBE relaxation (3 atoms, 16×16×16 k-mesh, spin-polarised, 3 steps): 23 s on 4 vCPUs (AMD EPYC)"}, {"method": "PBEsol", "program": "our DFT code", "values": {"formation energy": -3.776}, "volume_above_measured_percent": -1.8, "magnetic_order": "ferromagnetic", "vCPU_hours": 0.3, "longest_run": "Our DFT code, PBEsol single point (6 atoms, 2,048 k-points, spin-polarised): 40 s on 4 vCPUs (Intel Xeon)"}, {"method": "revPBE", "program": "our DFT code", "values": {"formation energy": -3.64}, "volume_above_measured_percent": 9.1, "magnetic_order": "ferromagnetic, undecided", "vCPU_hours": 0.42, "longest_run": "Our DFT code, revPBE single point (12 atoms, 1,024 k-points, spin-polarised): 68 s on 16 vCPUs (Intel Xeon)"}, {"method": "RPBE", "program": "our DFT code", "values": {"formation energy": -3.649}, "volume_above_measured_percent": 10.7, "magnetic_order": "ferromagnetic, undecided", "vCPU_hours": 0.35, "longest_run": "Our DFT code, RPBE single point (12 atoms, 1,024 k-points, spin-polarised): 52 s on 16 vCPUs (Intel Xeon)"}], "GGAs with dispersion forces": [{"method": "BEEF-vdW", "program": "VASP 6.6.1", "values": {"formation energy": -3.932}, "volume_above_measured_percent": 8.5, "magnetic_order": "ferromagnetic, undecided"}, {"method": "optB86b-vdW", "program": "VASP 6.6.1", "values": {"formation energy": -3.906}, "volume_above_measured_percent": 0.6, "magnetic_order": "ferromagnetic"}, {"method": "optB88-vdW", "program": "VASP 6.6.1", "values": {"formation energy": -3.99}, "volume_above_measured_percent": 1.5, "magnetic_order": "ferromagnetic, undecided"}, {"method": "PBE+D3", "program": "our DFT code", "values": {"formation energy": -3.808}, "volume_above_measured_percent": 2.1, "magnetic_order": "ferromagnetic, undecided", "vCPU_hours": 0.26, "longest_run": "Our DFT code, PBE+D3 single point (6 atoms, 2,048 k-points, spin-polarised): 27 s on 4 vCPUs (AMD EPYC)"}, {"method": "rev-vdW-DF2", "program": "VASP 6.6.1", "values": {"formation energy": -3.893}, "volume_above_measured_percent": 1.1, "magnetic_order": "ferromagnetic, undecided"}, {"method": "revPBE+D3", "program": "our DFT code", "values": {"formation energy": -3.741}, "volume_above_measured_percent": 4.6, "magnetic_order": "ferromagnetic, undecided", "vCPU_hours": 0.32, "longest_run": "Our DFT code, revPBE+D3 single point (12 atoms, 1,024 k-points, spin-polarised): 43 s on 16 vCPUs (Intel Xeon)"}, {"method": "rVV10", "program": "VASP 6.6.1", "values": {"formation energy": -3.921}, "volume_above_measured_percent": 1.9, "magnetic_order": "ferromagnetic, undecided"}, {"method": "vdW-DF-cx", "program": "VASP 6.6.1", "values": {"formation energy": -3.832}, "volume_above_measured_percent": -0.3, "magnetic_order": "ferromagnetic"}, {"method": "vdW-DF2", "program": "VASP 6.6.1", "values": {"formation energy": -4.091}, "volume_above_measured_percent": 8.1, "magnetic_order": "ferromagnetic, undecided"}, {"method": "vdW-DF3-opt2", "program": "VASP 6.6.1", "values": {"formation energy": -3.922}, "volume_above_measured_percent": 0.2, "magnetic_order": "ferromagnetic, undecided"}], "meta-GGAs": [{"method": "LAK", "program": "VASP 6.6.1", "values": {"formation energy": -4.157}, "volume_above_measured_percent": 2.0, "magnetic_order": "ferromagnetic, undecided"}, {"method": "r²SCAN", "program": "our DFT code", "values": {"formation energy": -4.09, "cohesive energy": 5.4}, "volume_above_measured_percent": 0.6, "magnetic_order": "ferromagnetic, undecided", "vCPU_hours": 0.38, "longest_run": "Our DFT code, r²SCAN single point (12 atoms, 1,024 k-points, spin-polarised): 42 s on 16 vCPUs (Intel Xeon)"}, {"method": "r²SCAN", "program": "VASP 6.6.1", "values": {"formation energy": -4.088, "cohesive energy": 5.39}, "volume_above_measured_percent": 0.4, "magnetic_order": "ferromagnetic, undecided"}, {"method": "r²SCAN+D3", "program": "our DFT code", "values": {"formation energy": -4.12}, "volume_above_measured_percent": -0.4, "magnetic_order": "ferromagnetic, undecided", "vCPU_hours": 0.48, "longest_run": "Our DFT code, r²SCAN+D3 single point (12 atoms, 1,024 k-points, spin-polarised): 47 s on 16 vCPUs (Intel Xeon)"}, {"method": "r²SCAN+D4", "program": "our DFT code", "values": {"formation energy": -4.121}, "volume_above_measured_percent": -0.1, "magnetic_order": "ferromagnetic, undecided", "vCPU_hours": 0.73, "longest_run": "Our DFT code, r²SCAN+D4 single point (12 atoms, 1,024 k-points, spin-polarised): 83 s on 16 vCPUs (Intel Xeon)"}, {"method": "r²SCAN+rVV10", "program": "our DFT code", "values": {"formation energy": -4.132, "cohesive energy": 5.52}, "volume_above_measured_percent": -1.1, "magnetic_order": "ferromagnetic, undecided", "vCPU_hours": 0.84, "longest_run": "Our DFT code, r²SCAN+rVV10 single point (12 atoms, 1,024 k-points, spin-polarised): 62 s on 16 vCPUs (Intel Xeon)"}], "hybrid functionals": [{"method": "B3LYP", "program": "our DFT code", "values": {"formation energy": -4.136}, "volume_above_measured_percent": 5.4, "magnetic_order": "antiferromagnetic, undecided", "vCPU_hours": 6.9, "longest_run": "Our DFT code, B3LYP relaxation (6 atoms, 256 k-points, spin-polarised, 5 steps): 8.8 min on 16 vCPUs (Intel Xeon)", "notes_on_the_results": {"notes": ["Its formation energy is from distorted bcc Eu (space group Cmme, antiferromagnetic in the lowest state that our search found in B3LYP) and F₂ molecules."]}}, {"method": "HSE06", "program": "our DFT code", "values": {"formation energy": -3.972}, "volume_above_measured_percent": 3.3, "magnetic_order": "antiferromagnetic, undecided", "vCPU_hours": 9.0, "longest_run": "Our DFT code, HSE06 relaxation (6 atoms, 256 k-points, spin-polarised, 4 steps): 8.3 min on 16 vCPUs (Intel Xeon)", "notes_on_the_results": {"notes": ["Its formation energy is from distorted bcc Eu (space group Cmme, antiferromagnetic in the lowest state that our search found in HSE06) and F₂ molecules."]}}, {"method": "HSE06+D3", "program": "our DFT code", "values": {"formation energy": -4.044}, "volume_above_measured_percent": 0.3, "magnetic_order": "antiferromagnetic, undecided", "vCPU_hours": 6.0, "longest_run": "Our DFT code, HSE06+D3 relaxation (6 atoms, 256 k-points, spin-polarised, 4 steps): 3.5 min on 16 vCPUs (Intel Xeon)", "notes_on_the_results": {"notes": ["Its formation energy is from distorted bcc Eu (space group Cmme, antiferromagnetic in the lowest state that our search found in HSE06+D3) and F₂ molecules."]}}, {"method": "HSEsol", "program": "our DFT code", "values": {"formation energy": -4.012}, "volume_above_measured_percent": -1.0, "magnetic_order": "antiferromagnetic, undecided", "vCPU_hours": 8.3, "longest_run": "Our DFT code, HSEsol relaxation (6 atoms, 256 k-points, spin-polarised, 4 steps): 9.1 min on 16 vCPUs (Intel Xeon)", "notes_on_the_results": {"notes": ["Its formation energy is from distorted bcc Eu (space group Cmme, antiferromagnetic in the lowest state that our search found in HSEsol) and F₂ molecules."]}}, {"method": "PBE0", "program": "our DFT code", "values": {"formation energy": -3.988}, "volume_above_measured_percent": 3.1, "magnetic_order": "antiferromagnetic, undecided", "vCPU_hours": 8.3, "longest_run": "Our DFT code, PBE0 relaxation (6 atoms, 256 k-points, spin-polarised, 4 steps): 8.7 min on 16 vCPUs (Intel Xeon)", "notes_on_the_results": {"notes": ["Its formation energy is from distorted bcc Eu (space group Cmme, antiferromagnetic in the lowest state that our search found in PBE0) and F₂ molecules."]}}, {"method": "r²SCAN0", "program": "our DFT code", "values": {"formation energy": -4.214}, "volume_above_measured_percent": 0.9, "magnetic_order": "ferromagnetic, undecided", "vCPU_hours": 9.3, "longest_run": "Our DFT code, r²SCAN0 relaxation (3 atoms, 8×8×8 k-mesh, spin-polarised, 3 steps): 7.7 min on 16 vCPUs (Intel Xeon)", "notes_on_the_results": {"notes": ["Its formation energy is from distorted bcc Eu (space group Cmme, antiferromagnetic in the lowest state that our search found in r²SCAN0) and F₂ molecules."]}}, {"method": "r²SCANh", "program": "our DFT code", "values": {"formation energy": -4.148}, "volume_above_measured_percent": 0.9, "magnetic_order": "ferromagnetic, undecided", "vCPU_hours": 4.5, "longest_run": "Our DFT code, r²SCANh relaxation (6 atoms, 256 k-points, spin-polarised, 3 steps): 3.1 min on 16 vCPUs (Intel Xeon)", "notes_on_the_results": {"notes": ["Its formation energy is from distorted bcc Eu (space group Cmme, antiferromagnetic in the lowest state that our search found in r²SCANh) and F₂ molecules."]}}]}, "without_a_value": [{"methods": ["AM05 in VASP"], "why": "It ran, and gave no value of this that we count. Its report says: Elemental F couldn't be calculated in AM05, so there is no formation energy."}, {"methods": ["SCAN in VASP"], "why": "Our set-up doesn't run it."}, {"methods": ["revTPSS in VASP"], "why": "Our set-up doesn't run it."}, {"methods": ["MS2 in VASP"], "why": "Our set-up doesn't run it."}, {"methods": ["r²SCAN-L in VASP"], "why": "Our set-up doesn't run it."}, {"methods": ["OFR2 in VASP"], "why": "Our set-up doesn't run it."}]}